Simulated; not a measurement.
{"material": "amorphous Al₅₈Sr₄₂ oxynitride with 42% N", "family": "amorphous high-κ oxides", "design": {"base": "Al", "second": "Sr", "second_percent": 42, "third": null, "third_percent": 0, "fourth": null, "fourth_percent": 0, "nitrogen": 42}, "nominal_atomic_percent": {"Al": 28.07, "N": 21.67, "O": 29.93, "Sr": 20.33}, "method": "One cell of this glass, which learned potentials quenched from the melt and DFT then relaxed. One cell's values scatter about the glass's. Springs kept the hot anions from pairing. So fast a quench leaves more disorder than a real glass has, and the composition may really crystallise or unmix. VASP then calculated the cells in r²SCAN+rVV10 at one k-point, without spin. A cell counts as relaxed if no force is over 0.15 eV/Å. A learned potential proposes how the ions follow a strain or a field, and directions in which it slides are pinned. That can leave one cell's modulus a fifth too high. The moduli are Voigt's averages, an upper bound. Neighbours are counted within 1.32 times the cation's usual distance to its three nearest anions, and their means are over the cations. The mean bond length averages each kind of bond's median. The formation energy is from the elements' crystals and molecules, whose runs had their own cutoff and k-meshes, with no correction. The electrons' responses are plain r²SCAN's. The spectrum is of independent electrons on a finer mesh, with the empty bands raised by HSE06's shift. Tauc's line is fitted where α is 30,000 to 200,000 per cm, and no gap is given where it ends well below the cells' lowest transitions. The index is at 633 nm, from ε∞ in a finite field, with that spectrum's dispersion.", "check_against_measurements": {"summary": "Against measurements on dense films and bulk glasses of oxides and oxynitrides, this method's mean error, and its root-mean-square error in a change, were: density 1% low and 5% (45 cases); Young's modulus 18% low and 21% (29 cases); index 1% high and 3% (34 cases); dielectric constant κ 3% low and 37% (76 cases); Tauc gap 13% low and 23% (31 cases, and 1 with no value). Over amorphous materials of all sorts, they were 1% high and 2% for 50 bond lengths, and 1% high and 13% for 53 coordination numbers. No formation energy or thermal conductivity was compared.", "properties": {"density": {"bar": "met", "least_change_taken_as_resolved": "12%"}, "Young's modulus": {"bar": "missed, with an error in a change of 21% (23% among films), against a bar of 11% and 64% for predicting no change", "least_change_taken_as_resolved": "26%"}, "refractive index": {"bar": "missed, with an error in a change of 4.1% among films, against a bar of 3.5% and 19% for predicting no change", "least_change_taken_as_resolved": "7%"}, "dielectric constant κ": {"bar": "missed, with an error in a change of 37% (45% among films), against a bar of 15% and 90% for predicting no change", "least_change_taken_as_resolved": "57%"}, "Tauc gap": {"bar": "missed, with an error in a change of 23%, against a bar of 9% and 39% for predicting no change", "least_change_taken_as_resolved": "26%"}, "mean bond length": {"bar": "missed, with an error in a change of 2.7% among films, against a bar of 2% and 22% for predicting no change", "least_change_taken_as_resolved": "4%"}, "mean coordination number": {"bar": "missed, with an error in a change of 13% (15% among films), against a bar of 10% and 69% for predicting no change", "least_change_taken_as_resolved": "17%"}}}, "atoms_in_the_cell": {"Al": 27, "N": 21, "O": 29, "Sr": 20}, "density_g_per_cm3": 3.859, "youngs_modulus_gpa": 114.081, "mean_coordination": 4.851, "mean_bond_length_angstrom": 2.232, "formation_energy_ev_per_atom": -2.336, "static_dielectric_constant": 11.324, "refractive_index": 1.94, "tauc_gap_ev": 3.623, "bulk_modulus_gpa": 85.19, "shear_modulus_gpa": 44.674, "electronic_dielectric_constant": 3.615, "hse06_gap_between_levels_at_gamma_ev": 2.976, "failures": [], "structure_from_the_learned_potential": {"cubic_cell_side_angstrom": 11.186, "positions_angstrom": {"Al": [[9.671, 2.377, 7.41], [4.726, 9.816, 9.13], [8.216, 10.937, 8.506], [3.721, 7.058, 8.626], [2.38, 7.199, 10.702], [9.3, 10.916, 2.483], [9.886, 7.666, 3.485], [2.351, 4.706, 7.253], [2.644, 4.59, 10.443], [8.389, 3.711, 9.96], [1.22, 2.236, 8.78], [6.481, 3.607, 7.502], [6.224, 0.762, 7.117], [1.668, 4.263, 1.591], [6.626, 9.472, 7.118], [10.116, 0.991, 10.89], [3.643, 9.529, 1.017], [4.009, 10.098, 5.913], [9.53, 3.637, 1.176], [0.767, 7.074, 1.336], [10.981, 1.662, 2.546], [4.673, 7.185, 5.835], [3.071, 1.044, 3.658], [4.089, 3.567, 2.105], [8.956, 6.75, 0.65], [3.429, 1.742, 6.712], [9.68, 8.386, 6.705]], "N": [[2.006, 7.778, 9.03], [3.082, 0.445, 5.414], [6.287, 10.796, 8.689], [3.173, 3.327, 0.453], [0.065, 3.366, 1.896], [8.912, 2.341, 11.094], [3.74, 6.058, 7.056], [1.878, 3.975, 8.914], [10.673, 0.274, 1.327], [3.634, 8.523, 5.055], [7.178, 4.228, 5.984], [6.635, 3.976, 9.309], [8.378, 9.375, 7.571], [9.305, 7.434, 5.173], [2.799, 4.574, 3.02], [2.25, 8.295, 1.0], [1.467, 5.675, 0.333], [8.905, 5.036, 0.06], [5.998, 10.633, 5.809], [5.205, 2.246, 7.158], [4.539, 1.981, 3.013]], "O": [[0.576, 1.288, 10.147], [2.705, 1.344, 8.314], [9.225, 10.921, 9.921], [8.605, 6.987, 2.393], [10.533, 7.516, 0.419], [9.789, 7.043, 7.981], [10.024, 2.841, 5.76], [9.749, 9.389, 3.171], [11.173, 9.417, 6.848], [8.483, 3.327, 2.638], [5.164, 8.872, 1.614], [7.572, 11.065, 2.144], [6.122, 7.885, 6.619], [5.642, 4.444, 1.871], [2.693, 3.279, 6.197], [9.853, 0.897, 3.737], [0.378, 7.246, 3.039], [9.47, 3.744, 8.495], [5.464, 6.424, 4.421], [3.942, 10.444, 10.642], [0.875, 5.325, 6.491], [5.119, 8.08, 9.252], [7.901, 7.657, 10.734], [11.178, 1.529, 7.7], [8.155, 1.242, 7.427], [1.343, 1.322, 3.382], [3.75, 6.01, 10.173], [3.765, 9.924, 7.677], [3.168, 10.759, 2.297]], "Sr": [[9.565, 5.22, 6.322], [7.349, 6.793, 8.392], [8.047, 2.111, 4.729], [4.656, 2.157, 9.62], [3.691, 6.993, 2.925], [0.201, 0.429, 5.601], [0.991, 9.748, 2.748], [6.943, 9.692, 0.137], [1.541, 7.596, 6.352], [6.006, 5.73, 11.114], [2.11, 1.146, 0.703], [11.03, 5.48, 9.43], [7.364, 5.224, 3.514], [1.626, 10.343, 8.588], [10.19, 8.733, 9.629], [6.862, 2.243, 1.388], [0.936, 3.875, 4.539], [5.451, 10.781, 3.275], [7.181, 8.361, 4.373], [4.667, 4.088, 5.013]]}}, "structure_relaxed_by_dft": {"cubic_cell_side_angstrom": 11.17, "positions_angstrom": {"Al": [[9.658, 2.369, 7.405], [4.723, 9.807, 9.117], [8.209, 10.923, 8.494], [3.717, 7.055, 8.615], [2.377, 7.201, 10.692], [9.297, 10.894, 2.465], [9.851, 7.65, 3.472], [2.353, 4.698, 7.25], [2.643, 4.592, 10.437], [8.376, 3.703, 9.948], [1.223, 2.236, 8.772], [6.476, 3.602, 7.496], [6.211, 0.759, 7.106], [1.66, 4.257, 1.585], [6.62, 9.458, 7.106], [10.106, 0.98, 10.877], [3.649, 9.513, 1.042], [4.012, 10.085, 5.907], [9.513, 3.629, 1.174], [0.761, 7.074, 1.336], [10.97, 1.655, 2.541], [4.658, 7.174, 5.833], [3.07, 1.045, 3.654], [4.075, 3.569, 2.106], [8.941, 6.735, 0.638], [3.425, 1.737, 6.704], [9.659, 8.376, 6.676]], "N": [[2.006, 7.778, 9.017], [3.08, 0.447, 5.405], [6.288, 10.78, 8.667], [3.155, 3.325, 0.462], [0.061, 3.359, 1.891], [8.901, 2.332, 11.077], [3.739, 6.043, 7.053], [1.883, 3.973, 8.909], [10.682, 0.258, 1.321], [3.618, 8.511, 5.049], [7.178, 4.229, 5.977], [6.625, 3.976, 9.303], [8.373, 9.363, 7.555], [9.256, 7.411, 5.156], [2.784, 4.568, 3.024], [2.237, 8.298, 1.009], [1.475, 5.68, 0.338], [8.898, 5.021, 0.058], [5.983, 10.618, 5.797], [5.2, 2.248, 7.143], [4.537, 1.984, 3.004]], "O": [[0.576, 1.293, 10.136], [2.705, 1.343, 8.307], [9.214, 10.901, 9.91], [8.573, 6.98, 2.372], [10.517, 7.499, 0.409], [9.79, 7.033, 7.947], [10.02, 2.824, 5.749], [9.728, 9.37, 3.162], [11.154, 9.409, 6.795], [8.457, 3.322, 2.629], [5.166, 8.838, 1.648], [7.565, 11.048, 2.125], [6.111, 7.874, 6.6], [5.62, 4.458, 1.876], [2.69, 3.273, 6.193], [9.837, 0.892, 3.723], [0.361, 7.222, 3.037], [9.457, 3.745, 8.482], [5.444, 6.403, 4.424], [3.997, 10.427, 10.66], [0.875, 5.314, 6.496], [5.117, 8.072, 9.234], [7.889, 7.625, 10.692], [11.169, 1.525, 7.693], [8.153, 1.243, 7.417], [1.345, 1.327, 3.383], [3.744, 6.012, 10.162], [3.762, 9.932, 7.67], [3.17, 10.742, 2.313]], "Sr": [[9.559, 5.205, 6.301], [7.342, 6.753, 8.343], [8.03, 2.105, 4.723], [4.648, 2.167, 9.615], [3.688, 6.964, 2.915], [0.197, 0.447, 5.592], [1.014, 9.714, 2.823], [6.925, 9.649, 0.139], [1.532, 7.583, 6.336], [6.004, 5.75, 11.099], [2.101, 1.126, 0.707], [11.01, 5.48, 9.413], [7.349, 5.22, 3.515], [1.6, 10.328, 8.548], [10.157, 8.718, 9.61], [6.837, 2.25, 1.365], [0.936, 3.862, 4.539], [5.458, 10.795, 3.282], [7.127, 8.353, 4.331], [4.671, 4.082, 5.014]]}}, "run_times": ["melt and quench on the learned potential PET-MAD-S 1.6 (with VASP's single points, to correct its pressure), 6 runs (97 to 104 atoms): 5,522 to 8,898 s each on 4 vCPUs (AMD EPYC).", "r²SCAN+rVV10 relaxation in VASP, 6 runs (97 to 104 atoms): 301 to 898 s each on 16 vCPUs (AMD EPYC).", "r²SCAN response to a field in VASP, 4 runs (97 to 99 atoms): 796 to 1,578 s each on 16 vCPUs (AMD EPYC, Intel Xeon).", "r²SCAN+rVV10 force constants in VASP, 4 runs (97 to 99 atoms): 308 to 564 s each on 16 vCPUs (AMD EPYC, Intel Xeon).", "r²SCAN+rVV10 elastic constants in VASP, 5 runs (97 to 104 atoms): 423 to 1,099 s each on 16 vCPUs (AMD EPYC, Intel Xeon).", "HSE06 levels in VASP, 4 runs (97 to 99 atoms): 163 to 294 s each on 16 vCPUs (AMD EPYC, Intel Xeon).", "r²SCAN optical spectrum in VASP, 4 runs (97 to 99 atoms): 458 to 916 s each on 16 vCPUs (AMD EPYC, Intel Xeon).", "r²SCAN+rVV10 elastic constants in VASP, with no result: 748 s on 16 vCPUs (AMD EPYC)."]}